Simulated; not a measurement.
{"formula": "CoU2O6", "space_group": "P321", "property": "magnetic ground state among collinear orders", "method": {"name": "r²SCAN+U (U = 2.3 eV on Co and 1 eV on uranium)", "program": "dft", "known_error": "On oxides and halides with a U in our tests, it told rightly whether a magnet has a net moment or is an antiferromagnet in 158 of 184, missed measured ordered moments by 0.3 μB on average, and gave an order to 10 of 11 that really have none."}, "notes": ["The moments are spins alone, and a site's is that within a sphere whose radius is about 0.4 of its atom's shortest bond.", "A label such as Co1 counts that element's sites, in the structure's order.", "The values with spin–orbit coupling rest on a further run, with no atom moved and the spins started along c. All the others leave it out.", "The moments on uranium are the spins alone, without the orbital moment, which opposes the spin and is usually as large or larger. The real moments on uranium, and their order, may be quite different, or they may vanish.", "In our tests on oxides, the gap in r²SCAN with a U missed measured ones by 0.5 eV on average, and was about as often too wide as too narrow.", "With spin–orbit coupling a gap in r²SCAN+U is usually too narrow, so it needn't be nearer the real one than the gap without."], "caution": "Some of these results are doubtful; see the notes after them.", "structure": {"cell": {"a": 9.172, "c": 4.988}, "sites": [["Co", "1a", 0, 0, 0], ["Co", "2d", "1/3", "2/3", 0.4946], ["U", "3e", 0.354, 0, 0], ["U", "3f", 0.6882, 0, 0.5], ["O", "6g", 0.1109, 0.5673, 0.2643], ["O", "6g", 0.1007, 0.2236, 0.2238], ["O", "6g", 0.2181, 0.4441, 0.7257]], "relaxed_in": "r²SCAN+U (U = 2.3 eV on Co and 1 eV on uranium)", "starting_structure": "a calculated one from the Materials Project"}, "values": {"magnetic_order": "ferrimagnetic", "kind_of_order_is_decided_in_this_method": true, "net_moment_μB_per_formula_unit": 1.0, "magnetisation_T": 0.096, "site_moments_μB": {"Co1": -2.61, "Co2": 2.61, "U1": 0.95, "U2": -0.93, "O2": -0.04, "O3": 0.04}, "with_spin_orbit": {"sizes_of_spin_moments_μB": {"Co": 2.61, "U": 0.87}, "net_spin_moment_μB_per_formula_unit": 1.0}, "without_it_on_the_same_k_points": {"sizes_of_spin_moments_μB": {"Co": 2.61, "U": 0.94}, "net_spin_moment_μB_per_formula_unit": 1.0}, "list_of_orders": [{"order": "the ground state's order (spins opposed in all of the Co2–U2 pairs at 3.16 Å, all of the Co1–U1 pairs at 3.25 Å, none of the Co2–U1 pairs at 3.86 Å and all of the U1–U2 pairs at 3.96 Å)", "energy_meV_per_magnetic_atom": -6.0}, {"order": "spins opposed in all of the Co2–U2 pairs at 3.16 Å, none of the Co1–U1 pairs at 3.25 Å, none of the Co2–U1 pairs at 3.86 Å and all of the U1–U2 pairs at 3.96 Å", "energy_meV_per_magnetic_atom": -4.5}, {"order": "spins opposed in all of the Co2–U2 pairs at 3.16 Å, 2/3 of the Co1–U1 pairs at 3.25 Å, 1/3 of the Co2–U1 pairs at 3.86 Å and 2/3 of the U1–U2 pairs at 3.96 Å", "energy_meV_per_magnetic_atom": -2.9}, {"order": "parallel spins", "energy_meV_per_magnetic_atom": 0}]}, "measured": ["The measured magnetic order is antiferromagnetic, multi-sinusoidal, with k = (0, 0, 1/6), at 10 K, by neutron diffraction (Hinatsu et al., Journal of Nuclear Materials, 2009).", "A real order can be non-collinear, or repeat over a longer distance than any of the few arrangements that are calculated."], "ground_state": {"method": "r²SCAN+U", "program": "dft", "energy_above_hull_meV_per_atom": 0}, "notes_on_the_results": {"notes": ["By their coarse meshes of k-points, the list's energies can be several meV off.", "Spins are opposed in all of the Co2–U2 pairs at 3.16 Å and in all of the Co1–U1 pairs at 3.25 Å.", "This is the lowest state found from 29 collinear starts. The list's distances and energies, per Co or U atom, are from rougher runs with fewer k-points, on the structure relaxed from parallel spins. With the full k-points, and relaxed only where that promised a gain, this state lies 6.0 meV per Co or U atom below parallel spins. Relaxing this order promised next to no gain, so its structure is the one to which the parallel start relaxed. The list leaves out further states, from −2.0 up.", "The electrons with a U may settle in several states, and this is the lowest that a search found in this cell."]}}